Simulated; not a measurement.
{"formula": "Sr2Au6ZnGe", "space_group": "C2/m", "property": "Bader charges", "method": {"name": "r²SCAN, with Bader's analysis of the density", "program": "our DFT code", "known_error": "In our tests on over 100 crystals, our DFT code's and VASP's mean charges of an element differed by 0.01 e in the median, and by about 0.3 e at most, in perchlorates, where our DFT code's match a calculation with all the electrons."}, "notes": ["Sites are numbered by element in the order of the structure's list, and are given only where an element's atoms differ by 0.05 e or more.", "A Bader charge is not an oxidation state: in a salt it's usually smaller, and in an alloy it also counts how the atoms share the space.", "Our own script averages the atoms' charges, and gives any maximum of the density on a bond between two like atoms of a non-metal or metalloid to those atoms.", "Electrons between the atoms, as in an electride, count as an atom's unless the density has a maximum there.", "The values leave out spin–orbit coupling."], "values": {"mean_charges_e": {"Sr": 1.5, "Au": -0.62, "Zn": 0.45, "Ge": 0.25}, "charges_of_unlike_sites_e": {"Au1": -0.57, "Au2": -0.64}, "mean_basin_volumes_Å3": {"Sr": 19.7, "Au": 26.4, "Zn": 14.3, "Ge": 18.4}}, "structure": {"cell": {"a": 12.706, "b": 5.613, "c": 8.734, "beta": 132.22}, "sites": [["Sr", "4i", 0.2503, 0, 0.7921], ["Au", "4i", 0.247, 0, 0.3819], ["Au", "8j", -0.0022, 0.2495, 0.7496], ["Zn", "2a", 0, 0, 0], ["Ge", "2d", 0, 0.5, 0.5]], "relaxed_in": "r²SCAN", "starting_structure": "a calculated one from the Alexandria database"}, "ground_state": {"method": "r²SCAN", "program": "our DFT code", "energy_above_hull_meV_per_atom": 96, "magnetic_order": "none"}, "run_times": {"this_property": ["Our DFT code, r²SCAN single point with Bader charges (10 atoms, 384 k-points): 24 s on 16 vCPUs (Intel Xeon)."]}}